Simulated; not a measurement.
{"formula": "Fe2O3", "space_group": "R-3c", "property": "pair of antisites", "of": {"defect": "Fe and O on each other's sites", "ends_as": "another defect, in which an exchanged atom lies far from the site that it was given", "charge": 0}, "method": {"name": "r²SCAN+U (U = 2.5 eV on Fe) supercell, relaxed in a fixed cell", "program": "dft", "known_error": "It wasn't checked against measurement; in seven tests a larger cell changed it by up to 0.34 eV, and may change it by more where the two atoms aren't neighbours or leave their sites."}, "notes": ["Two nearby atoms of unlike elements, from among Fe and O, were exchanged in an antiferromagnetic supercell of 80 atoms that repeats every 10.1 Å, and all atoms were relaxed in the fixed cell.", "Only the neutral defect was calculated, though in a crystal with a gap a charged one may cost less.", "The remaining notes are on the crystal's structure and ground state.", "In our tests on oxides, the gap in r²SCAN with a U missed measured ones by 0.5 eV on average, and was about as often too wide as too narrow.", "r²SCAN+U can choose the wrong magnetic order, or give one to a crystal that really has none."], "caution": "Some of these results are doubtful; see the notes after them.", "structure": {"cell": {"a": 5.048, "c": 13.785}, "sites": [["Fe", "12c", 0, 0, 0.145], ["O", "18e", 0.3055, 0, 0.25]], "relaxed_in": "r²SCAN+U (U = 2.5 eV on Fe)", "starting_structure": "a measured one from the Crystallography Open Database"}, "values": {"energy_to_exchange_two_nearby_atoms_eV": 7.63}, "ground_state": {"method": "r²SCAN+U", "program": "dft", "energy_above_hull_meV_per_atom": 0, "magnetic_order": "antiferromagnetic"}, "notes_on_the_results": {"notes": ["The cheapest pair that stays exchanged is Fe–O (1.95 Å), whose exchange takes 7.63 eV.", "The exchanged Fe ends 1.6 Å from the site that it was given, so the energy is that of what the swap turns into, and not of a plain pair of antisites. The distances that shorten by 0.4 Å or more, to under 3.6 Å, are 1 Fe–O from 3.04 to 1.96 Å, 1 Fe–O from 2.89 to 2.00 Å, 1 Fe–Fe from 3.60 to 2.70 Å, 1 Fe–Fe from 3.79 to 2.87 Å, 1 O–O from 1.95 to 1.45 Å, 1 Fe–O from 2.89 to 2.19 Å and 11 more, which may include new bonds. Besides, 1 O and 1 Fe move by 1.0 to 1.6 Å.", "The exchanged atoms' moments: Fe +3.2 μB, against +3.9 on its own site. Each is counted in a sphere whose size follows the atom's shortest bond, so part of a change can come from that. The crystal's gap in r²SCAN+U is 2.44 eV, and the swap leaves 2.0 electrons in it, about 0.6 eV above the valence band, and 1.0 electrons in it, about 1.0 eV above the valence band. Its empty levels lie down to about 0.2 eV under the conduction band, and further filled levels lie up to about 0.2 eV above the valence band.", "With a U, electrons can settle in several states. Those beside the swap weren't fully searched, and no start moved an electron between atoms, so a lower state may have been missed.", "A learned potential (PET-OMat) finds that Fe–O (1.95 Å) goes back, so DFT started that pair from the undistorted crystal. Also relaxed: Fe–O (3.41 Å), 2.69 eV higher. Fe–O (2.12 Å) and Fe–O (3.79 Å) don't count, since on relaxing one of the two atoms goes back to its own site, or to another site of its element, or a like atom takes the site that it left. A further pair was relaxed only with that potential, which puts Fe–O (3.60 Å) higher, though it can misrank them. The relaxation kept any symmetry that the pair has, which may be all that stops its atoms from going back."]}, "run_times": {"this_property": ["The learned potential PET-OMat, relaxations of a supercell with an antisite pair, 2 runs (80 atoms): 64 s (3 defect positions) and 83 s (2 defect positions) on 16 vCPUs (AMD EPYC).", "r²SCAN+U relaxation in a fixed cell, 6 runs (80 atoms, 2×2×2 k-mesh, spin-polarised): from 67 s (6 steps) to 8.5 min (31 steps) on 16 vCPUs, summing to 29 min.", "r²SCAN+U single point, 6 runs (80 atoms, spin-polarised): from 51 s (2×2×2 k-mesh) to 2.5 min (25 k-points) on 16 vCPUs (AMD EPYC), summing to 10 min.", "r²SCAN+U single point, 2 runs (10 atoms, spin-polarised): 6 s (4×4×4 k-mesh) and 10 s (200 k-points) on 4 vCPUs (AMD EPYC).", "Together these used 11 vCPU-hours.", "Its runs, timed or not, include those on the perfect crystal."]}}